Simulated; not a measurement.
{"formula": "KLaSiSe4", "space_group": "P2_1", "property": "infrared spectrum", "method": {"name": "r²SCAN+rVV10, from the harmonic vibrations at Γ and the Born charges, with the response to a field in r²SCAN", "program": "dft", "known_error": "In our tests of r²SCAN on 200 measured infrared and Raman lines of 41 crystals, half of the frequencies were within 1.6% and nine in ten within 7%, soft ones worst, but no intensity was compared with a measurement."}, "notes": ["By symmetry, the optical modes are 20A + 19B, seen in both Raman and infrared spectra.", "Only a few kinds of bond are examined in naming a mode's motion, so it may also stretch others.", "The lines are at their harmonic, transverse frequencies. Stability away from Γ wasn't calculated. Intensities are areas, averaged over directions and for a mole of the formula as it's written. A relative one has the largest as 100. Brackets give the direction of the field that is absorbed. Only the main shares of the kinetic energy are given.", "The remaining notes are on the crystal's structure and ground state.", "The gap in r²SCAN+rVV10 is typically 20 to 30% too narrow, by our tests."], "values": {"infrared_active_lines": 39, "strongest_line_cm-1": 454, "its_intensity_km_per_mol": 341, "total_intensity_km_per_mol": 1451, "highest_polar_longitudinal_frequency_cm-1": 473, "lines": [{"frequency_cm-1": 52, "symmetry": "A (∥ b)", "relative_intensity": 14, "raman_active": true, "kinetic_energy": "Se 74%, La 21%"}, {"frequency_cm-1": 56, "symmetry": "B (⊥ b)", "relative_intensity": 0, "raman_active": true, "kinetic_energy": "Se 89%"}, {"frequency_cm-1": 58, "symmetry": "A (∥ b)", "relative_intensity": 0, "raman_active": true, "kinetic_energy": "Se 53%, La 27%, K 18%"}, {"frequency_cm-1": 63, "symmetry": "A (∥ b)", "relative_intensity": 0, "raman_active": true, "kinetic_energy": "Se 72%", "motion": "turns SiSe₄ groups"}, {"frequency_cm-1": 66, "symmetry": "B (⊥ b)", "relative_intensity": 0, "raman_active": true, "kinetic_energy": "La 39%, K 35%, Se 26%"}, {"frequency_cm-1": 71, "symmetry": "A (∥ b)", "relative_intensity": 2, "raman_active": true, "kinetic_energy": "Se 60%, La 24%"}, {"frequency_cm-1": 73, "symmetry": "A (∥ b)", "relative_intensity": 0, "raman_active": true, "kinetic_energy": "K 56%, Se 29%"}, {"frequency_cm-1": 77, "symmetry": "B (⊥ b)", "relative_intensity": 3, "raman_active": true, "kinetic_energy": "K 78%"}, {"frequency_cm-1": 83, "symmetry": "B (⊥ b)", "relative_intensity": 0, "raman_active": true, "kinetic_energy": "Se 88%"}, {"frequency_cm-1": 84, "symmetry": "A (∥ b)", "relative_intensity": 0, "raman_active": true, "kinetic_energy": "Se 38%, K 38%, La 22%"}, {"frequency_cm-1": 94, "symmetry": "B (⊥ b)", "relative_intensity": 0, "raman_active": true, "kinetic_energy": "K 47%, Se 33%, La 19%"}, {"frequency_cm-1": 95, "symmetry": "A (∥ b)", "relative_intensity": 0, "raman_active": true, "kinetic_energy": "K 57%, Se 36%"}, {"frequency_cm-1": 97, "symmetry": "B (⊥ b)", "relative_intensity": 0, "raman_active": true, "kinetic_energy": "Se 73%, K 17%", "motion": "turns SiSe₄ groups"}, {"frequency_cm-1": 107, "symmetry": "B (⊥ b)", "relative_intensity": 3, "raman_active": true, "kinetic_energy": "Se 85%", "motion": "turns SiSe₄ groups"}, {"frequency_cm-1": 108, "symmetry": "A (∥ b)", "relative_intensity": 0, "raman_active": true, "kinetic_energy": "Se 85%", "motion": "stretches La–Se"}, {"frequency_cm-1": 114, "symmetry": "A (∥ b)", "relative_intensity": 11, "raman_active": true, "kinetic_energy": "Se 43%, K 37%, La 16%"}, {"frequency_cm-1": 116, "symmetry": "B (⊥ b)", "relative_intensity": 38, "raman_active": true, "kinetic_energy": "Se 47%, La 41%"}, {"frequency_cm-1": 119, "symmetry": "A (∥ b)", "relative_intensity": 16, "raman_active": true, "kinetic_energy": "Se 50%, La 30%, K 15%", "motion": "stretches La–Se"}, {"frequency_cm-1": 124, "symmetry": "B (⊥ b)", "relative_intensity": 36, "raman_active": true, "kinetic_energy": "La 48%, Se 43%", "motion": "stretches La–Se"}, {"frequency_cm-1": 124, "symmetry": "A (∥ b)", "relative_intensity": 0, "raman_active": true, "kinetic_energy": "Se 71%, K 18%"}, {"frequency_cm-1": 127, "symmetry": "A (∥ b)", "relative_intensity": 4, "raman_active": true, "kinetic_energy": "Se 48%, La 35%", "motion": "stretches La–Se"}, {"frequency_cm-1": 127, "symmetry": "B (⊥ b)", "relative_intensity": 23, "raman_active": true, "kinetic_energy": "K 74%, Se 23%"}, {"frequency_cm-1": 131, "symmetry": "B (⊥ b)", "relative_intensity": 0, "raman_active": true, "kinetic_energy": "Se 92%", "motion": "bends SiSe₄ groups"}, {"frequency_cm-1": 135, "symmetry": "A (∥ b)", "relative_intensity": 14, "raman_active": true, "kinetic_energy": "Se 81%", "motion": "bends SiSe₄ groups"}, {"frequency_cm-1": 140, "symmetry": "B (⊥ b)", "relative_intensity": 4, "raman_active": true, "kinetic_energy": "Se 74%, La 23%", "motion": "bends SiSe₄ groups"}, {"frequency_cm-1": 149, "symmetry": "A (∥ b)", "relative_intensity": 4, "raman_active": true, "kinetic_energy": "Se 78%, La 18%", "motion": "bends SiSe₄ groups"}, {"frequency_cm-1": 153, "symmetry": "B (⊥ b)", "relative_intensity": 9, "raman_active": true, "kinetic_energy": "Se 94%", "motion": "bends SiSe₄ groups"}, {"frequency_cm-1": 164, "symmetry": "A (∥ b)", "relative_intensity": 0, "raman_active": true, "kinetic_energy": "Se 87%", "motion": "bends SiSe₄ groups"}, {"frequency_cm-1": 168, "symmetry": "B (⊥ b)", "relative_intensity": 16, "raman_active": true, "kinetic_energy": "Se 80%", "motion": "bends SiSe₄ groups"}, {"frequency_cm-1": 174, "symmetry": "A (∥ b)", "relative_intensity": 0, "raman_active": true, "kinetic_energy": "Se 86%", "motion": "bends SiSe₄ groups"}, {"frequency_cm-1": 183, "symmetry": "B (⊥ b)", "relative_intensity": 9, "raman_active": true, "kinetic_energy": "Se 74%, La 24%", "motion": "bends SiSe₄ groups"}, {"frequency_cm-1": 231, "symmetry": "A (∥ b)", "relative_intensity": 0, "raman_active": true, "kinetic_energy": "Se 99%", "motion": "stretches Si–Se symmetrically"}, {"frequency_cm-1": 232, "symmetry": "B (⊥ b)", "relative_intensity": 2, "raman_active": true, "kinetic_energy": "Se 99%", "motion": "stretches Si–Se symmetrically"}, {"frequency_cm-1": 408, "symmetry": "A (∥ b)", "relative_intensity": 65, "raman_active": true, "kinetic_energy": "Si 82%, Se 18%", "motion": "stretches Si–Se antisymmetrically"}, {"frequency_cm-1": 409, "symmetry": "B (⊥ b)", "relative_intensity": 4, "raman_active": true, "kinetic_energy": "Si 81%, Se 18%", "motion": "stretches Si–Se antisymmetrically"}, {"frequency_cm-1": 420, "symmetry": "A (∥ b)", "relative_intensity": 10, "raman_active": true, "kinetic_energy": "Si 83%, Se 17%", "motion": "stretches Si–Se antisymmetrically"}, {"frequency_cm-1": 428, "symmetry": "B (⊥ b)", "relative_intensity": 33, "raman_active": true, "kinetic_energy": "Si 82%, Se 17%", "motion": "stretches Si–Se antisymmetrically"}, {"frequency_cm-1": 454, "symmetry": "A (∥ b)", "relative_intensity": 0, "raman_active": true, "kinetic_energy": "Si 85%", "motion": "stretches Si–Se antisymmetrically"}, {"frequency_cm-1": 454, "symmetry": "B (⊥ b)", "relative_intensity": 100, "raman_active": true, "kinetic_energy": "Si 85%", "motion": "stretches Si–Se antisymmetrically"}]}, "structure": {"cell": {"a": 6.812, "b": 6.967, "c": 8.915, "beta": 107.93}, "sites": [["K", "2a", 0.2325, 0, 0.4342], ["La", "2a", 0.2688, 0.0103, 0.947], ["Si", "2a", 0.2877, 0.4829, 0.1892], ["Se", "2a", 0.0922, 0.4814, 0.3506], ["Se", "2a", 0.099, 0.449, 0.9305], ["Se", "2a", 0.4769, 0.7411, 0.7611], ["Se", "2a", 0.4883, 0.75, 0.2269]], "relaxed_in": "r²SCAN+rVV10", "starting_structure": "a calculated one from the Materials Project"}, "ground_state": {"method": "r²SCAN+rVV10", "program": "dft", "energy_above_hull_meV_per_atom": 0, "magnetic_order": "none"}, "notes_on_the_results": {"notes": ["The Born charges, as means over directions and each element's atoms, are 1.37 for K, 3.53 for La, 2.15 for Si and −1.76 for Se. A line's dipole needn't follow from the mean Born charges, since their principal values run from 1.17 to 1.76 for K, from 2.27 to 4.55 for La, from 1.37 to 2.82 for Si and from −2.55 to −1.02 for Se."]}, "run_times": {"this_property": ["r²SCAN+rVV10 finite-difference Γ-point phonons with their ground state (14 atoms, 40 k-points): 3.6 min on 16 vCPUs (AMD EPYC).", "r²SCAN DFPT permittivity and Born charges with their ground state (14 atoms, 40 k-points, further k-points of its own for the field's response): 36 s on 16 vCPUs (AMD EPYC).", "Together these used 67 vCPU-minutes."]}}